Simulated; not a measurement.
{"formula": "Mg3Pt2Ag", "space_group": "P4/mmm", "property": "plasma frequency and Fermi velocity", "method": {"name": "r²SCAN", "program": "The DFT code and BoltzTraP2 26.3.1", "known_error": "In our tests on 28 metals, its plasma frequencies missed the measured ones by 13% in the median and were mostly too high, most of all in the magnets Fe and FeSn, at 1.7 and 2.6 times the measured."}, "notes": ["BoltzTraP2 interpolated the bands from 1280 irreducible k-points. The sums over the Fermi surface are at 300 K, without spin–orbit coupling. The plasma frequency is Drude's, unscreened. All electrons are taken to have one mean free path λ, which isn't calculated. Correlations that make electrons heavier are left out."], "values": {"plasma_frequency_eV": 6.63, "rms_fermi_velocity_1e5_m_per_s": 10.4, "resistivity_times_mean_free_path_1e-16_ohm_m2": 12.3, "lowest_plasma_frequency_eV": 6.2, "highest_plasma_frequency_eV": 7.42, "resistivity_times_mean_free_path_along_best_axis_1e-16_ohm_m2": 10.5, "resistivity_times_mean_free_path_along_worst_axis_1e-16_ohm_m2": 13.5}, "structure": {"cell": {"a": 3.031, "c": 10.663}, "sites": [["Mg", "1a", 0, 0, 0], ["Mg", "2g", 0, 0, 0.3148], ["Pt", "2h", 0.5, 0.5, 0.16], ["Ag", "1d", 0.5, 0.5, 0.5]], "relaxed_in": "r²SCAN", "starting_structure": "a calculated one from the Alexandria database"}, "ground_state": {"method": "r²SCAN", "program": "dft", "energy_above_hull_meV_per_atom": 17, "magnetic_order": "none"}, "notes_on_the_results": {"notes": ["The plasma frequency is 6.20 eV in the ab plane and 7.42 along c, with a root mean square of 6.63. On their own k-mesh, these sums have 0.26 states per eV and atom at the Fermi level.", "The resistivity times λ is 13.5 × 10⁻¹⁶ Ω m² in the ab plane and 10.5 along c, with a harmonic mean of 12.3."]}, "run_times": {"this_property": ["r²SCAN single point with band energies, 5 runs (6 atoms, 486 k-points): from 9 s (bands at 84 k-points) to 26 s (bands at 320 k-points) on 4 vCPUs, summing to 82 s.", "r²SCAN single point with band energies, 2 runs (6 atoms, 486 k-points): 7 s (bands at 462 k-points) and 11 s (bands at 1,280 k-points) on 16 vCPUs (AMD EPYC).", "BoltzTraP2, band interpolation and Boltzmann transport, 4 runs (6 atoms, 6 bands): from 8 s (207 irreducible k-points) to 16 s (1,280 irreducible k-points) on 4 vCPUs (Intel Xeon), summing to 47 s.", "Together these used 13 vCPU-minutes."]}}